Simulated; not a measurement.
{"series": "AlN with 8 La on cation sites, in a cell of 48 formula units, as a film", "what_changes": "the strain", "about": "These values are gathered from the members' own records, and the series may have further members that aren't given here. A pair of members is compared in the methods that have both. The methods disagree on it if two put it in opposite orders, each by more than any stated margin, and it's otherwise too close to tell if one is within that margin. Signs are counted likewise. A percentage is null where the mean size is within the margin. Agreement between methods doesn't show that they're right.", "quantities": [{"quantity": "the wurtzite phase's gap, in eV", "methods_and_checks": ["DFT, from structures that the learned potential PET-MAD proposed. Each semilocal functional has its own relaxations, and any other method is a single point on those of r²SCAN+rVV10. A film is a bulk cell, strained from its own composition's stress-free wurtzite phase. The gap counts a defect's level. The nearest checks against measurements follow. The HSE06 gap, against AlScN, AlBN, AlYN and ZnMgO films: 12% off on 13 values (mark 10%); the changes are 39% off; 7 of 8 go the right way. This missed our marks."], "members": [{"member": "-3%", "r²SCAN+rVV10": 2.81, "r²SCAN": 2.83, "PBEsol": 2.24, "LDA": 2.33, "HSE06": 3.62}, {"member": "-2%", "r²SCAN+rVV10": 2.82, "r²SCAN": 2.84, "PBEsol": 2.25, "LDA": 2.35, "HSE06": 3.63}, {"member": "-1%", "r²SCAN+rVV10": 2.82, "r²SCAN": 2.85, "PBEsol": 2.26, "LDA": 2.36, "HSE06": 3.63}, {"member": "0%", "r²SCAN+rVV10": 2.82, "r²SCAN": 2.84, "PBEsol": 2.26, "LDA": 2.36, "HSE06": 3.62}, {"member": "1%", "r²SCAN+rVV10": 2.8, "r²SCAN": 2.83, "PBEsol": 2.25, "LDA": 2.35, "HSE06": 3.6}, {"member": "2%", "r²SCAN+rVV10": 2.78, "r²SCAN": 2.81, "PBEsol": 2.24, "LDA": 2.34, "HSE06": 3.58}, {"member": "3%", "r²SCAN+rVV10": 2.72, "r²SCAN": 2.75, "PBEsol": 2.19, "LDA": 2.3, "HSE06": 3.51}], "agreement": {"margin": 0.03, "all methods": {"on_each_member's_sign": {"agree": 7, "disagree": 0}, "on_each_pair's_order": {"agree": 5, "disagree": 0, "too_close_to_tell": 16}}, "r²SCAN against r²SCAN+rVV10": {"on_each_member's_sign": {"agree": 7, "disagree": 0}, "on_each_pair's_order": {"agree": 7, "disagree": 0, "too_close_to_tell": 14}, "mean_difference": 0.0257, "mean_absolute_difference_as_percent_of_the_mean_size": 0.9, "mean_absolute_difference_in_changes_between_members_as_percent_of_their_mean_size": 15.0}, "PBEsol against r²SCAN+rVV10": {"on_each_member's_sign": {"agree": 7, "disagree": 0}, "on_each_pair's_order": {"agree": 6, "disagree": 0, "too_close_to_tell": 15}, "mean_difference": -0.554, "mean_absolute_difference_as_percent_of_the_mean_size": 19.8, "mean_absolute_difference_in_changes_between_members_as_percent_of_their_mean_size": 47.5}, "LDA against r²SCAN+rVV10": {"on_each_member's_sign": {"agree": 7, "disagree": 0}, "on_each_pair's_order": {"agree": 5, "disagree": 0, "too_close_to_tell": 16}, "mean_difference": -0.454, "mean_absolute_difference_as_percent_of_the_mean_size": 16.2, "mean_absolute_difference_in_changes_between_members_as_percent_of_their_mean_size": 62.5}, "HSE06 against r²SCAN+rVV10": {"on_each_member's_sign": {"agree": 7, "disagree": 0}, "on_each_pair's_order": {"agree": 9, "disagree": 0, "too_close_to_tell": 12}, "mean_difference": 0.803, "mean_absolute_difference_as_percent_of_the_mean_size": 28.7, "mean_absolute_difference_in_changes_between_members_as_percent_of_their_mean_size": 22.5}}}, {"quantity": "the barrier to uniform reversal by the layered hexagonal structure, in meV per formula unit", "methods_and_checks": ["DFT, from structures that the learned potential PET-MAD proposed. Each semilocal functional has its own relaxations, and any other method is a single point on those of r²SCAN+rVV10. A film is a bulk cell, strained from its own composition's stress-free wurtzite phase. A barrier is its top over the starting state, so it leaves out the larger climb from any lower structure on the way. Barriers have no measured values. The nearest checks against measurements follow, for r²SCAN+rVV10. The steepest slope of a uniform reversal's energy against its polarisation, in stress-free cells, against alloy films' coercive fields: 4.0 times as large on 9 values (mark 50%). This missed our marks. In clamped AlScN it's 6 times. Films switch by nuclei and moving walls. That slope's relative changes, against those of coercive fields: the changes are 39% off; 12 of 14 go the right way. This met our marks."], "members": [{"member": "-3%", "r²SCAN+rVV10": 498.7, "r²SCAN": 482.9, "PBEsol": 480.4, "LDA": 499.5, "HSE06": 491.8}, {"member": "-2%", "r²SCAN+rVV10": 481.3, "r²SCAN": 469.5, "PBEsol": 460.5, "LDA": 476.1, "HSE06": 475.2}, {"member": "-1%", "r²SCAN+rVV10": 468.1, "r²SCAN": 458.9, "PBEsol": 444.1, "LDA": 459.2, "HSE06": 463.4}, {"member": "0%", "r²SCAN+rVV10": 436.2, "r²SCAN": 428.6, "PBEsol": 410.4, "LDA": 424.4, "HSE06": 431.5}, {"member": "1%", "r²SCAN+rVV10": 403.5, "r²SCAN": 399.0, "PBEsol": 370.5, "LDA": 384.4, "HSE06": 397.2}, {"member": "2%", "r²SCAN+rVV10": 350.7, "r²SCAN": 348.2, "PBEsol": 315.6, "LDA": 327.1, "HSE06": 343.9}, {"member": "3%", "r²SCAN+rVV10": 300.8, "r²SCAN": 300.5, "PBEsol": 264.3, "LDA": 273.5, "HSE06": 294.8}], "agreement": {"margin": 2.0, "all methods": {"on_each_member's_sign": {"agree": 7, "disagree": 0}, "on_each_pair's_order": {"agree": 21, "disagree": 0}}, "r²SCAN against r²SCAN+rVV10": {"on_each_member's_sign": {"agree": 7, "disagree": 0}, "on_each_pair's_order": {"agree": 21, "disagree": 0}, "mean_difference": -7.39, "mean_absolute_difference_as_percent_of_the_mean_size": 1.8, "mean_absolute_difference_in_changes_between_members_as_percent_of_their_mean_size": 7.6}, "PBEsol against r²SCAN+rVV10": {"on_each_member's_sign": {"agree": 7, "disagree": 0}, "on_each_pair's_order": {"agree": 21, "disagree": 0}, "mean_difference": -27.6, "mean_absolute_difference_as_percent_of_the_mean_size": 6.6, "mean_absolute_difference_in_changes_between_members_as_percent_of_their_mean_size": 10.0}, "LDA against r²SCAN+rVV10": {"on_each_member's_sign": {"agree": 7, "disagree": 0}, "on_each_pair's_order": {"agree": 21, "disagree": 0}, "mean_difference": -13.6, "mean_absolute_difference_as_percent_of_the_mean_size": 3.3, "mean_absolute_difference_in_changes_between_members_as_percent_of_their_mean_size": 14.3}, "HSE06 against r²SCAN+rVV10": {"on_each_member's_sign": {"agree": 7, "disagree": 0}, "on_each_pair's_order": {"agree": 21, "disagree": 0}, "mean_difference": -5.93, "mean_absolute_difference_as_percent_of_the_mean_size": 1.4, "mean_absolute_difference_in_changes_between_members_as_percent_of_their_mean_size": 1.2}}}, {"quantity": "the barrier on the lowest free path found, in meV per formula unit", "methods_and_checks": ["DFT, from structures that the learned potential PET-MAD proposed. Each semilocal functional has its own relaxations, and any other method is a single point on those of r²SCAN+rVV10. A film is a bulk cell, strained from its own composition's stress-free wurtzite phase. A barrier is its top over the starting state, so it leaves out the larger climb from any lower structure on the way. On a free path the rows of atoms needn't reverse in step, so its barrier depends on the cell's size. The main method is r²SCAN+rVV10. The other methods have only the saddle that is highest in the main one. Barriers have no measured values. The nearest checks against measurements follow, for r²SCAN+rVV10. The steepest slope of a uniform reversal's energy against its polarisation, in stress-free cells, against alloy films' coercive fields: 4.0 times as large on 9 values (mark 50%). This missed our marks. In clamped AlScN it's 6 times. Films switch by nuclei and moving walls. That slope's relative changes, against those of coercive fields: the changes are 39% off; 12 of 14 go the right way. This met our marks."], "members": [{"member": "-3%", "r²SCAN+rVV10": 52.5, "r²SCAN": 49.2, "PBEsol": 52.1, "LDA": 53.9, "HSE06": 49.6}, {"member": "-2%", "r²SCAN+rVV10": 42.1, "r²SCAN": 38.2, "PBEsol": 44.7, "LDA": 46.7, "HSE06": 39.5}, {"member": "-1%", "r²SCAN+rVV10": 48.8, "r²SCAN": 45.7, "PBEsol": 48.3, "LDA": 50.1, "HSE06": 46.0}, {"member": "0%", "r²SCAN+rVV10": 44.3, "r²SCAN": 40.5, "PBEsol": 44.7, "LDA": 46.6, "HSE06": 40.4}, {"member": "1%", "r²SCAN+rVV10": 46.2, "r²SCAN": 42.8, "PBEsol": 45.7, "LDA": 47.8, "HSE06": 42.7}, {"member": "2%", "r²SCAN+rVV10": 34.8, "r²SCAN": 32.8, "PBEsol": 34.3, "LDA": 36.4, "HSE06": 32.7}, {"member": "3%", "r²SCAN+rVV10": 36.4, "r²SCAN": 32.7, "PBEsol": 37.5, "LDA": 40.0, "HSE06": 33.1}], "agreement": {"margin": 2.0, "all methods": {"on_each_member's_sign": {"agree": 7, "disagree": 0}, "on_each_pair's_order": {"agree": 17, "disagree": 0, "too_close_to_tell": 4}}, "r²SCAN against r²SCAN+rVV10": {"on_each_member's_sign": {"agree": 7, "disagree": 0}, "on_each_pair's_order": {"agree": 19, "disagree": 0, "too_close_to_tell": 2}, "mean_difference": -3.31, "mean_absolute_difference_as_percent_of_the_mean_size": 7.6, "mean_absolute_difference_in_changes_between_members_as_percent_of_their_mean_size": 9.1}, "PBEsol against r²SCAN+rVV10": {"on_each_member's_sign": {"agree": 7, "disagree": 0}, "on_each_pair's_order": {"agree": 17, "disagree": 0, "too_close_to_tell": 4}, "mean_difference": 0.314, "mean_absolute_difference_as_percent_of_the_mean_size": 2.0, "mean_absolute_difference_in_changes_between_members_as_percent_of_their_mean_size": 16.3}, "LDA against r²SCAN+rVV10": {"on_each_member's_sign": {"agree": 7, "disagree": 0}, "on_each_pair's_order": {"agree": 17, "disagree": 0, "too_close_to_tell": 4}, "mean_difference": 2.34, "mean_absolute_difference_as_percent_of_the_mean_size": 5.4, "mean_absolute_difference_in_changes_between_members_as_percent_of_their_mean_size": 18.3}, "HSE06 against r²SCAN+rVV10": {"on_each_member's_sign": {"agree": 7, "disagree": 0}, "on_each_pair's_order": {"agree": 18, "disagree": 0, "too_close_to_tell": 3}, "mean_difference": -3.01, "mean_absolute_difference_as_percent_of_the_mean_size": 6.9, "mean_absolute_difference_in_changes_between_members_as_percent_of_their_mean_size": 9.4}}}, {"quantity": "the polarisation that reverses by the layered hexagonal structure, in μC/cm²", "methods_and_checks": ["DFT, from structures that the learned potential PET-MAD proposed. Each semilocal functional has its own relaxations, and any other method is a single point on those of r²SCAN+rVV10. A film is a bulk cell, strained from its own composition's stress-free wurtzite phase. The nearest checks against measurements follow, for r²SCAN+rVV10. The polarisation, against the remanent one of AlScN, AlBN, AlYN, AlGdN, GaScN and ZnMgO films: 7% off on 15 values (mark 10%); the changes are 37% off; 6 of 6 go the right way. This met our marks."], "members": [{"member": "-3%", "r²SCAN+rVV10": 136.1, "r²SCAN": 135.4, "PBEsol": 135.6, "LDA": 138.1}, {"member": "-2%", "r²SCAN+rVV10": 131.3, "r²SCAN": 130.7, "PBEsol": 130.6, "LDA": 132.9}, {"member": "-1%", "r²SCAN+rVV10": 126.7, "r²SCAN": 126.2, "PBEsol": 125.8, "LDA": 127.9}, {"member": "0%", "r²SCAN+rVV10": 122.3, "r²SCAN": 121.9, "PBEsol": 121.1, "LDA": 123.1}, {"member": "1%", "r²SCAN+rVV10": 118.1, "r²SCAN": 117.8, "PBEsol": 116.6, "LDA": 118.4}, {"member": "2%", "r²SCAN+rVV10": 113.9, "r²SCAN": 113.7, "PBEsol": 112.1, "LDA": 113.8}, {"member": "3%", "r²SCAN+rVV10": 109.7, "r²SCAN": 109.7, "PBEsol": 107.6, "LDA": 109.2}], "agreement": {"margin": 0.3, "all methods": {"on_each_member's_sign": {"agree": 7, "disagree": 0}, "on_each_pair's_order": {"agree": 21, "disagree": 0}}, "r²SCAN against r²SCAN+rVV10": {"on_each_member's_sign": {"agree": 7, "disagree": 0}, "on_each_pair's_order": {"agree": 21, "disagree": 0}, "mean_difference": -0.386, "mean_absolute_difference_as_percent_of_the_mean_size": 0.3, "mean_absolute_difference_in_changes_between_members_as_percent_of_their_mean_size": 2.5}, "PBEsol against r²SCAN+rVV10": {"on_each_member's_sign": {"agree": 7, "disagree": 0}, "on_each_pair's_order": {"agree": 21, "disagree": 0}, "mean_difference": -1.24, "mean_absolute_difference_as_percent_of_the_mean_size": 1.0, "mean_absolute_difference_in_changes_between_members_as_percent_of_their_mean_size": 6.2}, "LDA against r²SCAN+rVV10": {"on_each_member's_sign": {"agree": 7, "disagree": 0}, "on_each_pair's_order": {"agree": 21, "disagree": 0}, "mean_difference": 0.757, "mean_absolute_difference_as_percent_of_the_mean_size": 0.8, "mean_absolute_difference_in_changes_between_members_as_percent_of_their_mean_size": 9.6}}}]}